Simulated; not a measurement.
{"series": "Ions by the loss of F from SnF2(OH)ₙ, in the gas", "what_changes": "the number of OH ligands, n", "about": "These values are gathered from the members' own records, and the series may have further members that aren't given here. A pair of members is compared in the methods that have both. The methods disagree on it if two put it in opposite orders, each by more than any stated margin, and it's otherwise too close to tell if one is within that margin. Signs are counted likewise. A percentage is null where the mean size is within the margin. Agreement between methods doesn't show that they're right.", "quantities": [{"quantity": "the threshold at 0 K of dissociative attachment, with the electron on what is lost, in eV", "methods_and_checks": ["A threshold is the least energy that an electron has to bring for the parts at rest, with no barrier or resonance calculated, and a negative one means that the step gives out energy. Single points in PySCF, in a triple-zeta basis with diffuse functions (quadruple zeta for CCSD(T)), on ωB97X-D3(BJ) structures, with a shared spin–orbit shift and, unless the value is vertical, zero-point energy. A member may never have been made. Each ion has the lowest form that any start reached. Other isomers weren't searched for, and may lie lower. Thresholds of attachment aren't checked against measurements."], "members": [{"member": "e⁻ + SnF2 → SnF + F⁻", "ωB97M-V": 1.88, "PBE0-D3(BJ)": 1.88, "r²SCAN-D4": 1.97, "B2GP-PLYP-D3(BJ)": 1.85, "CCSD(T)": 1.92}, {"member": "e⁻ + SnF2(OH) → SnF(OH) + F⁻", "ωB97M-V": -0.65, "PBE0-D3(BJ)": -0.54, "r²SCAN-D4": -0.39, "B2GP-PLYP-D3(BJ)": -0.76, "CCSD(T)": -0.66}, {"member": "e⁻ + SnF2(OH)2 → SnF(OH)2 + F⁻", "ωB97M-V": 1.36, "PBE0-D3(BJ)": 1.32, "r²SCAN-D4": 1.32, "B2GP-PLYP-D3(BJ)": 1.32, "CCSD(T)": 1.5}], "agreement": {"margin": 0.05, "all methods": {"on_each_member's_sign": {"agree": 3, "disagree": 0}, "on_each_pair's_order": {"agree": 3, "disagree": 0}}, "PBE0-D3(BJ) against ωB97M-V": {"on_each_member's_sign": {"agree": 3, "disagree": 0}, "on_each_pair's_order": {"agree": 3, "disagree": 0}, "mean_difference": 0.0233, "mean_absolute_difference_as_percent_of_the_mean_size": 3.9, "mean_absolute_difference_in_changes_between_members_as_percent_of_their_mean_size": 5.9}, "r²SCAN-D4 against ωB97M-V": {"on_each_member's_sign": {"agree": 3, "disagree": 0}, "on_each_pair's_order": {"agree": 3, "disagree": 0}, "mean_difference": 0.103, "mean_absolute_difference_as_percent_of_the_mean_size": 10.0, "mean_absolute_difference_in_changes_between_members_as_percent_of_their_mean_size": 11.9}, "B2GP-PLYP-D3(BJ) against ωB97M-V": {"on_each_member's_sign": {"agree": 3, "disagree": 0}, "on_each_pair's_order": {"agree": 3, "disagree": 0}, "mean_difference": -0.06, "mean_absolute_difference_as_percent_of_the_mean_size": 4.6, "mean_absolute_difference_in_changes_between_members_as_percent_of_their_mean_size": 3.2}, "CCSD(T) against ωB97M-V": {"on_each_member's_sign": {"agree": 3, "disagree": 0}, "on_each_pair's_order": {"agree": 3, "disagree": 0}, "mean_difference": 0.0567, "mean_absolute_difference_as_percent_of_the_mean_size": 4.9, "mean_absolute_difference_in_changes_between_members_as_percent_of_their_mean_size": 5.9}}}, {"quantity": "the threshold at 0 K of dissociative ionisation, in eV", "methods_and_checks": ["A threshold is the least energy that an electron has to bring for the parts at rest, with no barrier or resonance calculated, and a negative one means that the step gives out energy. Single points in PySCF, in a triple-zeta basis with diffuse functions (quadruple zeta for CCSD(T)), on ωB97X-D3(BJ) structures, with a shared spin–orbit shift and, unless the value is vertical, zero-point energy. A member may never have been made. Each ion has the lowest form that any start reached. Other isomers weren't searched for, and may lie lower. The check that follows covers only the members that are marked as within it. On 16 measured thresholds of dissociative ionisation (of halomethanes, three hydrides and three carbonyls), ωB97M-V is off by a mean of 0.25 eV (2.1%), which passes the limit of 3% that was set beforehand, as do its trends."], "members": [{"member": "e⁻ + SnF2 → SnF⁺ + F + 2 e⁻", "ωB97M-V": 12.44, "PBE0-D3(BJ)": 12.38, "r²SCAN-D4": 12.6, "B2GP-PLYP-D3(BJ)": 12.42, "CCSD(T)": 12.5}, {"member": "e⁻ + SnF2(OH) → SnF(OH)⁺ + F + 2 e⁻", "ωB97M-V": 12.91, "PBE0-D3(BJ)": 12.78, "r²SCAN-D4": 12.93, "B2GP-PLYP-D3(BJ)": 12.88, "CCSD(T)": 13.0}, {"member": "e⁻ + SnF2(OH)2 → SnF(OH)2⁺ + F + 2 e⁻", "ωB97M-V": 13.4, "PBE0-D3(BJ)": 13.25, "r²SCAN-D4": 13.39, "B2GP-PLYP-D3(BJ)": 13.36, "CCSD(T)": 13.49}], "agreement": {"margin": 0.05, "all methods": {"on_each_member's_sign": {"agree": 3, "disagree": 0}, "on_each_pair's_order": {"agree": 3, "disagree": 0}}, "PBE0-D3(BJ) against ωB97M-V": {"on_each_member's_sign": {"agree": 3, "disagree": 0}, "on_each_pair's_order": {"agree": 3, "disagree": 0}, "mean_difference": -0.113, "mean_absolute_difference_as_percent_of_the_mean_size": 0.9, "mean_absolute_difference_in_changes_between_members_as_percent_of_their_mean_size": 9.4}, "r²SCAN-D4 against ωB97M-V": {"on_each_member's_sign": {"agree": 3, "disagree": 0}, "on_each_pair's_order": {"agree": 3, "disagree": 0}, "mean_difference": 0.0567, "mean_absolute_difference_as_percent_of_the_mean_size": 0.5, "mean_absolute_difference_in_changes_between_members_as_percent_of_their_mean_size": 17.7}, "B2GP-PLYP-D3(BJ) against ωB97M-V": {"on_each_member's_sign": {"agree": 3, "disagree": 0}, "on_each_pair's_order": {"agree": 3, "disagree": 0}, "mean_difference": -0.03, "mean_absolute_difference_as_percent_of_the_mean_size": 0.2, "mean_absolute_difference_in_changes_between_members_as_percent_of_their_mean_size": 2.1}, "CCSD(T) against ωB97M-V": {"on_each_member's_sign": {"agree": 3, "disagree": 0}, "on_each_pair's_order": {"agree": 3, "disagree": 0}, "mean_difference": 0.08, "mean_absolute_difference_as_percent_of_the_mean_size": 0.6, "mean_absolute_difference_in_changes_between_members_as_percent_of_their_mean_size": 3.1}}}, {"quantity": "the threshold at 0 K of dissociative attachment, with the electron on what remains, in eV", "methods_and_checks": ["A threshold is the least energy that an electron has to bring for the parts at rest, with no barrier or resonance calculated, and a negative one means that the step gives out energy. Single points in PySCF, in a triple-zeta basis with diffuse functions (quadruple zeta for CCSD(T)), on ωB97X-D3(BJ) structures, with a shared spin–orbit shift and, unless the value is vertical, zero-point energy. A member may never have been made. Each ion has the lowest form that any start reached. Other isomers weren't searched for, and may lie lower. Thresholds of attachment aren't checked against measurements."], "members": [{"member": "e⁻ + SnF2 → SnF⁻ + F", "ωB97M-V": 4.16, "PBE0-D3(BJ)": 3.94, "r²SCAN-D4": 4.03, "B2GP-PLYP-D3(BJ)": 4.16, "CCSD(T)": 4.15}, {"member": "e⁻ + SnF2(OH) → SnF(OH)⁻ + F", "ωB97M-V": 1.93, "PBE0-D3(BJ)": 1.87, "r²SCAN-D4": 2.04, "B2GP-PLYP-D3(BJ)": 1.86, "CCSD(T)": 1.92}, {"member": "e⁻ + SnF2(OH)2 → SnF(OH)2⁻ + F", "ωB97M-V": 1.35, "PBE0-D3(BJ)": 1.34, "r²SCAN-D4": 1.44, "B2GP-PLYP-D3(BJ)": 1.31, "CCSD(T)": 1.45}], "agreement": {"margin": 0.05, "all methods": {"on_each_member's_sign": {"agree": 3, "disagree": 0}, "on_each_pair's_order": {"agree": 3, "disagree": 0}}, "PBE0-D3(BJ) against ωB97M-V": {"on_each_member's_sign": {"agree": 3, "disagree": 0}, "on_each_pair's_order": {"agree": 3, "disagree": 0}, "mean_difference": -0.0967, "mean_absolute_difference_as_percent_of_the_mean_size": 3.9, "mean_absolute_difference_in_changes_between_members_as_percent_of_their_mean_size": 7.5}, "r²SCAN-D4 against ωB97M-V": {"on_each_member's_sign": {"agree": 3, "disagree": 0}, "on_each_pair's_order": {"agree": 3, "disagree": 0}, "mean_difference": 0.0233, "mean_absolute_difference_as_percent_of_the_mean_size": 4.4, "mean_absolute_difference_in_changes_between_members_as_percent_of_their_mean_size": 8.5}, "B2GP-PLYP-D3(BJ) against ωB97M-V": {"on_each_member's_sign": {"agree": 3, "disagree": 0}, "on_each_pair's_order": {"agree": 3, "disagree": 0}, "mean_difference": -0.0367, "mean_absolute_difference_as_percent_of_the_mean_size": 1.5, "mean_absolute_difference_in_changes_between_members_as_percent_of_their_mean_size": 2.5}, "CCSD(T) against ωB97M-V": {"on_each_member's_sign": {"agree": 3, "disagree": 0}, "on_each_pair's_order": {"agree": 3, "disagree": 0}, "mean_difference": 0.0267, "mean_absolute_difference_as_percent_of_the_mean_size": 1.6, "mean_absolute_difference_in_changes_between_members_as_percent_of_their_mean_size": 3.9}}}]}